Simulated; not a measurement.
{"formula": "Ca6HfO8", "space_group": "Fm-3m", "property": "point defect", "of": {"defect": "Co on Hf's site"}, "method": {"name": "HSE06 supercell at one k-point, with the atoms held where r²SCAN left them after a search in PBEsol, and corrected for its size", "program": "VASP 6.6.1, with our DFT code for the band gap and the permittivities, and pydefect 0.10.1 for the correction", "known_error": "Twelve levels of V to Ni in five semiconductors, none an oxide or halide, lay 0.2 eV too near the valence band on average and up to 0.75."}, "notes": ["Only the nearest neighbours are listed, so longer bonds may be left out.", "The remaining notes are on the crystal's structure and ground state.", "The gap in r²SCAN is typically 20 to 30% too narrow, by our tests."], "caution": "Some of these results are doubtful; see the notes after them.", "values": {"host_band_gap_eV": 5.85, "stable_charges": [1, 0, -1, -2], "further_charges_may_be_stable": true, "transition_levels": [{"charges": "+1/0", "above_valence_band_eV": 0.78, "below_conduction_band_eV": 5.07}, {"charges": "0/-1", "above_valence_band_eV": 2.24, "below_conduction_band_eV": 3.61}, {"charges": "-1/-2", "above_valence_band_eV": 3.15, "below_conduction_band_eV": 2.7}]}, "structure": {"cell": {"a": 9.529}, "sites": [["Ca", "24d", 0, 0.25, 0.25], ["Hf", "4a", 0, 0, 0], ["O", "8c", 0.25, 0.25, 0.25], ["O", "24e", 0.2202, 0, 0]], "relaxed_in": "r²SCAN", "starting_structure": "a calculated one from the Materials Project"}, "ground_state": {"method": "r²SCAN", "program": "our DFT code", "energy_above_hull_meV_per_atom": 12, "magnetic_order": "none"}, "notes_on_the_results": {"notes": ["Charges from +3 to −3 were calculated, in a supercell of 60 atoms whose images lie 9.5 Å apart. There, at one mean-value k-point, away from Γ, VASP relaxed 35 defect structures with PBEsol, and then, with r²SCAN, the best at each charge that the defect held. A relaxation stops, often at its first step in the second functional, once it is predicted to gain under 4 meV more in the first or 8 meV in the second, and that gain is counted. One that runs out of steps may have up to 50 meV left. The size correction (after Kumagai and Oba) uses a static permittivity of 12.4.", "VASP then ran HSE06 on seven of the defect's structures and on the perfect cell, with the atoms held. Those are the states that were stable in r²SCAN or might become so, with any other spin that lay lowest in PBEsol but that neither of the two could hold, and the hybrid hasn't tested any other charge. The valence-band top is the perfect cell's highest level, moved by r²SCAN's step from its k-point to the true top, and the gap of 5.8 eV is HSE06's by our DFT code. These values leave out spin–orbit coupling, which narrows the ground state's gap by 0.04 eV.", "As the Fermi level rises through the gap, the defect's charge goes from +1 to 0, then −1, then −2. (+1/0) lies 0.78 eV above the valence-band top and 5.07 eV below the conduction-band bottom. (0/−1) lies 2.24 eV above the valence-band top and 3.61 eV below the conduction-band bottom. (−1/−2) lies 3.15 eV above the valence-band top and 2.70 eV below the conduction-band bottom.", "Counting from the valence-band top, the study from r²SCAN's energies, in the same gap, has (+2/+1) at 0.35 eV; (+1/0) at 1.24 eV; (0/−1) at 2.57 eV; (−1/−2) at 3.73 eV; (−2/−3) at 5.45 eV.", "At a charge of −1, it has 6 O at 2.03 Å, where Hf had 6 O at 2.10 Å. At a charge of −2, with three unpaired electrons and 91% of the atoms' spin on one Co, it has 6 O at 2.15 to 2.31 Å, where Hf had 6 O at 2.10 Å. At a charge of 0, with one unpaired electron and 82% of the atoms' spin on one Co, it has 6 O at 1.96 Å, where Hf had 6 O at 2.10 Å. At a charge of +1, with two unpaired electrons and 94% of the atoms' spin on one Co, it has 6 O at 1.91 Å, where Hf had 6 O at 2.10 Å.", "At a charge of +3 the run of a structure that isn't among the stable ones in r²SCAN didn't finish soundly, and is left out.", "Where Co has a partly filled d or f shell, its levels are less sure, since its structures and spins come from semilocal functionals, and a hybrid too can misplace such a shell. At a charge of +3 a state with four unpaired electrons lay lowest in PBEsol, but had some of its charge in a band. So the one that was kept, with no unpaired electrons, may be an excited state, and that charge more stable than it seems.", "HSE06 often makes so wide a gap too narrow, by a few tenths of an eV or, in the widest, by over 2 eV, so levels may lie further from one edge or both than is given, and one just inside the true gap may be missed."]}, "run_times": {"this_property": ["Our DFT code, r²SCAN single point (15 atoms, 4×4×4 k-mesh): 7 s on 4 vCPUs (AMD EPYC).", "Our DFT code, HSE06 single point (15 atoms, 3×3×3 k-mesh): 24 s on 16 vCPUs (AMD EPYC).", "Our DFT code, r²SCAN single point with band energies (15 atoms, 5×5×5 k-mesh, bands at 4 k-points): 7 s on 4 vCPUs (AMD EPYC).", "Our DFT code, r²SCAN DFPT Γ-point phonons, permittivity and Born charges with their ground state (15 atoms, 4×4×4 k-mesh, further k-points of its own for the field's response): 23 s on 16 vCPUs (AMD EPYC).", "pydefect, finite-size charge corrections, 46 runs: 2 to 4 s each on 4 vCPUs (AMD EPYC), summing to 2.0 min.", "Its runs, timed or not, include those on the perfect crystal, and the semilocal search for the defect's structures."]}}